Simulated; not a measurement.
{"series": "Loss of Me from TaMe3Z (Z doubly bound) as a radical, in the gas", "what_changes": "the ligand Z, which stays", "about": "These values are gathered from the members' own records, and the series may have further members that aren't given here. A pair of members is compared in the methods that have both. The methods disagree on it if two put it in opposite orders, each by more than any stated margin, and it's otherwise too close to tell if one is within that margin. Signs are counted likewise. A percentage is null where the mean size is within the margin. Agreement between methods doesn't show that they're right.", "quantities": [{"quantity": "the reaction's enthalpy at 298 K, in kJ/mol", "methods_and_checks": ["Single points, in Gaussian bases, on PBE0-D3(BJ) structures, with shared vibrational and spin–orbit terms. CCSD(T) is in a triple-zeta basis, with MP2's correction to quadruple zeta. A member may never have been made. The check that follows covers only the members that are marked as within it. On 30 measured transition metals' bond enthalpies (nearly all to F, Cl or methyl, and none of them to Zr or Hf), ωB97M-V is off by a mean of 18 kJ/mol (4.8%), and passes the marks that were set beforehand."], "members": [{"member": "Ta(O)Me3 (Z = O)", "note": "It's within the check.", "ωB97M-V": 341.2, "PBE0-D3(BJ)": 332.5, "r²SCAN-D4": 321.9, "ωB97M(2)": 342.2, "CCSD(T)": 336.3}, {"member": "Ta(NEt)Me3 (Z = NEt, ethylimido)", "note": "It's within the check.", "ωB97M-V": 341.3, "PBE0-D3(BJ)": 332.6, "r²SCAN-D4": 320.4, "ωB97M(2)": 342.9, "CCSD(T)": 336.4}, {"member": "Ta(NtBu)Me3 (Z = NtBu, tert-butylimido)", "note": "It's within the check.", "ωB97M-V": 341.7, "PBE0-D3(BJ)": 333.3, "r²SCAN-D4": 320.6, "ωB97M(2)": 343.2, "CCSD(T)": 336.9}], "agreement": {"margin": 4.0, "all methods": {"on_each_member's_sign": {"agree": 3, "disagree": 0}, "on_each_pair's_order": {"agree": 0, "disagree": 0, "too_close_to_tell": 3}}, "PBE0-D3(BJ) against ωB97M-V": {"on_each_member's_sign": {"agree": 3, "disagree": 0}, "on_each_pair's_order": {"agree": 0, "disagree": 0, "too_close_to_tell": 3}, "mean_difference": -8.6, "mean_absolute_difference_as_percent_of_the_mean_size": 2.5, "mean_absolute_difference_in_changes_between_members_as_percent_of_their_mean_size": null}, "r²SCAN-D4 against ωB97M-V": {"on_each_member's_sign": {"agree": 3, "disagree": 0}, "on_each_pair's_order": {"agree": 0, "disagree": 0, "too_close_to_tell": 3}, "mean_difference": -20.4, "mean_absolute_difference_as_percent_of_the_mean_size": 6.0, "mean_absolute_difference_in_changes_between_members_as_percent_of_their_mean_size": null}, "ωB97M(2) against ωB97M-V": {"on_each_member's_sign": {"agree": 3, "disagree": 0}, "on_each_pair's_order": {"agree": 0, "disagree": 0, "too_close_to_tell": 3}, "mean_difference": 1.37, "mean_absolute_difference_as_percent_of_the_mean_size": 0.4, "mean_absolute_difference_in_changes_between_members_as_percent_of_their_mean_size": null}, "CCSD(T) against ωB97M-V": {"on_each_member's_sign": {"agree": 3, "disagree": 0}, "on_each_pair's_order": {"agree": 0, "disagree": 0, "too_close_to_tell": 3}, "mean_difference": -4.87, "mean_absolute_difference_as_percent_of_the_mean_size": 1.4, "mean_absolute_difference_in_changes_between_members_as_percent_of_their_mean_size": null}}}, {"quantity": "the length of the bond that breaks, in Å", "methods_and_checks": ["Relaxed in PBE0-D3(BJ), in the DFT code. On 33 measured gas-phase bond lengths, PBE0-D3(BJ) is off by a mean of 0.009 Å (0.5%), and passes the marks that were set beforehand."], "members": [{"member": "Ta(O)Me3 (Z = O)", "PBE0-D3(BJ)": 2.144}, {"member": "Ta(NEt)Me3 (Z = NEt, ethylimido)", "PBE0-D3(BJ)": 2.153}, {"member": "Ta(NtBu)Me3 (Z = NtBu, tert-butylimido)", "PBE0-D3(BJ)": 2.153}]}]}